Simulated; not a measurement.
{"formula": "Zn6As5", "space_group": "R-3c", "property": "band gap", "method": {"name": "HSE06, without phonons or spin–orbit coupling", "program": "dft", "known_error": "In our tests HSE06 closed several narrow gaps, of up to 0.3 eV, and an optical one of 0.75 eV. A zero can also be false where the real crystal has a lower symmetry."}, "values": {"band_gap_eV": 0.0}, "structure": {"cell": {"a": 11.416, "c": 11.233}, "sites": [["Zn", "36f", 0.0781, 0.2382, 0.4071], ["As", "12c", 0, 0, 0.1433], ["As", "18e", 0.349, 0, 0.25]], "relaxed_in": "r²SCAN", "starting_structure": "a guess, made by putting other elements into another crystal's structure, and relaxing or resizing it with learned potentials"}, "ground_state": {"method": "r²SCAN", "program": "dft", "energy_above_hull_meV_per_atom": 59, "band_gap_eV": 0.0, "magnetic_order": "none"}, "notes_on_the_results": {"notes": ["The remaining notes are on the crystal's structure and ground state.", "The ground state's Fermi level lies about 0.7 eV below a gap of about 0.9 eV, with 2 holes between them for every 22 atoms."]}, "run_times": {"this_property": ["HSE06 single point with band energies (22 atoms, 54 k-points, bands at 6 k-points): 86 s on 32 vCPUs (Intel Xeon)."]}}